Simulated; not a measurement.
{"formula": "Cr2AlC", "space_group": "R-3m", "property": "plasma frequency and Fermi velocity", "method": {"name": "r²SCAN", "program": "The DFT code and BoltzTraP2 26.3.1", "known_error": "In our tests on 28 metals, its plasma frequencies missed the measured ones by 13% in the median and were mostly too high, most of all in the magnets Fe and FeSn, at 1.7 and 2.6 times the measured."}, "notes": ["BoltzTraP2 interpolated the bands from 1633 irreducible k-points. The sums over the Fermi surface are at 300 K, without spin–orbit coupling. The plasma frequency is Drude's, unscreened. All electrons are taken to have one mean free path λ, which isn't calculated. Correlations that make electrons heavier are left out.", "These are the figures of the magnetic order that is given, and can change much with that order.", "The remaining notes are on the crystal's structure and ground state.", "r²SCAN puts the magnetic metals Cr, Fe and Co too low in energy beside many of their compounds, so one that has been made can seem unstable, most of all where that element is among its competing phases.", "r²SCAN can give a metal moments that are too large, or that the real one lacks, and can choose the wrong order."], "caution": "The crystal's structure or ground state is in some doubt; see the notes after the results.", "values": {"plasma_frequency_eV": 1.45, "rms_fermi_velocity_1e5_m_per_s": 1.89, "resistivity_times_mean_free_path_1e-16_ohm_m2": 48.9, "lowest_plasma_frequency_eV": 0.98, "highest_plasma_frequency_eV": 1.64, "resistivity_times_mean_free_path_along_best_axis_1e-16_ohm_m2": 39.5, "resistivity_times_mean_free_path_along_worst_axis_1e-16_ohm_m2": 93.5}, "structure": {"cell": {"a": 2.922, "c": 19.261}, "sites": [["Cr", "6c", 0, 0, 0.2218], ["Al", "3a", 0, 0, 0], ["C", "3b", 0, 0, 0.5]], "relaxed_in": "r²SCAN", "starting_structure": "a calculated one from the Alexandria database"}, "ground_state": {"method": "r²SCAN", "program": "dft", "energy_above_hull_meV_per_atom": 55, "magnetic_order": "antiferromagnetic"}, "notes_on_the_results": {"notes": ["The plasma frequency is 1.64 eV in the ab plane and 0.98 along c, with a root mean square of 1.45.", "The resistivity times λ is 39.5 × 10⁻¹⁶ Ω m² in the ab plane and 93.5 along c, with a harmonic mean of 48.9.", "The remaining notes are on the crystal's structure and ground state.", "The crystal lies 55 meV per atom above another structure of this formula, one from the Materials Project in space group P6_3/mmc."]}, "run_times": {"this_property": ["r²SCAN single point with band energies, 8 runs (8 atoms, 1,323 k-points, spin-polarised): from 6 s (bands at 111 k-points) to 16 s (bands at 817 k-points) on 16 vCPUs (AMD EPYC), summing to 92 s.", "BoltzTraP2, band interpolation and Boltzmann transport, 4 runs (8 atoms, 10 bands): from 5 s (111 irreducible k-points) to 18 s (1,633 irreducible k-points) on 4 vCPUs (Intel Xeon), summing to 36 s.", "Together these used 27 vCPU-minutes."]}}